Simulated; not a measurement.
{"material": "amorphous WO₃", "defect": "P in place of O", "method": "These results are calculated by density functional theory, in the hybrid HSE06 unless a key names another functional. The film is modelled by 6 periodic cells, with no surface, which were chosen from 7 for a low energy and a wide gap. First the learned potential PET-MAD-S 1.6 quenched them from the melt at about 70 K/ps, with springs to keep hot anions from pairing. r²SCAN then aged each by keeping whichever of over 100 local disturbances lowered it, and r²SCAN+rVV10 relaxed it to zero stress. Plain r²SCAN then relaxed its atoms once more. Each site is a random O atom of a cell. The film only relaxes about the defect, and isn't melted or annealed with it, so an impurity that was there during growth may be bonded otherwise. Our plane-wave PAW DFT code relaxed each charge at fixed volume and spin, first in r²SCAN (500 eV) from distorted starts and from the neighbouring charges' structures, and then in HSE06 (450 eV) from the best of those, at Γ. Spin–orbit coupling and zero-point motion are left out. Charged cells have Kumagai and Oba's correction, and vertical levels that of Gake et al., both in our own code, with the film's dielectric constants from perturbation theory in r²SCAN, at Γ in one to three of its cells.", "known_error": "In our tests, mostly on vacancies, H and main-group guests in oxides and nitrides, a site's thermodynamic level in HSE06 moved by 0.05 eV in VASP at the same structures (root mean square), by 0.2 in a cell four times as large, and by 0.2 with 60% more starts, which moved a mean of six sites by 0.1. Most hardly moved, and a few by 1 eV or more. Those starts moved HSE06's vertical levels by 0.4 eV, and formation energies in both HSE06 and r²SCAN by 0.2, apart from two sites in Si₃N₄. Where we compared them, HSE06's gaps of such cells lay from about 1.5 eV under measured ones (SiO₂ and AlN) to about 1 over (Nb₂O₅), so whether a level near an edge is in a real film's gap isn't settled.", "check_against_measurements": "In HSE06, eleven vertical levels in amorphous oxides were 0.9 eV from measured absorption, photoemission and detrapping energies (root mean square), which misses our bar of 0.6, though an absorption also has the attraction that these leave out. The error in a change was 1.2 eV, against 2.1 for predicting none. HSE06's thermodynamic levels in two silicate glasses failed against redox potentials in melts: under 80% of pairs were in order, and changes were worse than predicting none. A melt compensates each charge and these cells don't, and the errors follow the defect's charge, by about 1 eV for each unit.", "definitions": "A level is the Fermi level at which two relaxed charges are equal in energy, whatever barrier lies between them. A vertical level keeps the atoms of its first charge, and has no attraction between electron and hole. Each method's edges are its own highest filled and lowest empty levels of the same cell with nothing added. They can be tail states, and they and the film's own traps can lie on the miscoordinated atoms that a fast quench leaves. U is the level at which a charge gains an electron less that at which it loses one. It is given only at sites where every carrier is on or beside the defect, so its mean needn't be the difference of the mean levels. A carrier counts as spread if under about half of it lies in a sphere of 15 atoms' volume. So small a cell can't hold a shallow, hydrogen-like state. A state with no unpaired electron is spin-restricted. Each method has its own state of each charge, which is the lowest that it found, except that one with a spread carrier has to be 0.7 eV lower to count, and one with a carrier trapped elsewhere 0.5 eV. Charges that weren't tried can be lower, as the film itself can trap further carriers. A bond is any contact within 0.45 Å of the covalent radii's sum that no third atom bridges at over 80°. Formation energies have the Fermi level at the method's own valence edge, and exchange atoms with black P and O₂ molecules. They leave out what the glass itself gained, where undoing the defect shows a gain. An atom's spin or share is that in its Voronoi cell.", "charges_tried": ["+1", "0", "−1"], "site": "2 of 6", "place_angstrom": [4.84, 0.87, 9.53], "bonds_of_the_O_that_was_there_in_r2scan": "W at 1.84, W at 1.94 Å", "the_host_cells_atoms_by_number_of_bonds_in_r2scan": {"O": {"1": 19, "2": 58, "3": 4}, "W": {"5": 15, "6": 12}}, "structure_before_relaxing_made_from_the_r2scan_host": {"lattice_angstrom": [[9.794, -2.125, -1.981], [-2.135, 13.825, -0.435], [-2.049, -0.356, 15.87]], "positions_angstrom": {"O1": [0.78, 3.39, 9.56], "O2": [3.49, 8.09, 4.12], "O3": [7.04, 2.74, 9.49], "O4": [1.78, 6.83, 13.03], "O5": [-0.27, 7.88, 4.5], "O6": [2.2, 2.24, 11.39], "O7": [0.36, 8.74, 12.01], "O8": [5.17, 2.15, 13.73], "O9": [0.74, 8.05, 9.53], "O10": [2.7, 1.98, 8.86], "O11": [0.16, 4.12, 12.23], "O12": [7.6, 4.04, 3.63], "O13": [1.6, 5.73, 10.34], "O14": [3.06, 12.86, 13.17], "O15": [6.7, 0.85, 7.59], "O16": [-3.79, 3.27, 6.78], "O17": [1.76, 8.35, 6.34], "O18": [1.14, 0.55, 2.62], "O19": [4.11, 7.85, 7.88], "O20": [4.82, 11.45, 7.98], "O21": [-0.67, 11.83, 12.25], "O22": [6.52, 8.84, 3.23], "O23": [2.65, 3.65, 4.34], "O24": [5.3, 9.58, 9.91], "O25": [6.31, 9.47, 0.43], "O26": [5.66, 7.58, 5.26], "O27": [7.62, 1.53, 2.69], "O28": [-0.51, 7.17, 7.31], "O29": [4.57, 9.78, -1.5], "O30": [6.61, 11.49, 11.21], "O31": [6.63, 1.05, 11.46], "O32": [2.16, 10.66, 11.9], "O33": [4.09, 12.03, 10.43], "O34": [2.71, 9.66, 9.32], "O35": [6.29, 10.6, 5.08], "O36": [6.04, -1.4, 5.83], "O37": [7.24, 10.96, 8.69], "O38": [0.91, 2.49, 6.71], "O39": [-0.95, 12.37, 6.04], "O40": [4.49, 6.76, 13.22], "O41": [4.12, 0.53, 11.91], "O42": [4.49, 6.75, 10.45], "O43": [-1.43, 12.28, 0.73], "O44": [1.27, 5.13, 7.83], "O45": [3.73, 10.32, 1.22], "O46": [3.11, 4.63, 12.0], "O47": [-1.84, 11.45, 8.54], "O48": [4.05, 9.77, 6.14], "O49": [-1.33, 9.64, 6.51], "O50": [4.67, 7.76, 1.75], "O51": [3.35, -2.22, 14.69], "O52": [6.8, 6.34, 3.0], "O53": [5.23, 2.81, 2.49], "O54": [-1.17, 12.67, 15.07], "O55": [3.34, 6.13, 5.99], "O56": [4.64, 10.45, 12.72], "O57": [8.07, -0.23, 9.7], "O58": [1.12, 7.19, -2.17], "O59": [-1.34, 3.92, 7.62], "O60": [8.77, 12.58, -2.27], "O61": [6.22, 11.8, -0.82], "O62": [7.95, -0.48, 4.18], "O63": [2.14, -0.45, 10.26], "O64": [5.45, 3.62, 5.12], "O65": [0.21, 10.73, 9.99], "O66": [8.89, 9.77, 1.45], "O67": [9.02, -2.04, 2.27], "O68": [4.41, 5.65, 3.75], "O69": [6.64, -0.77, 1.62], "O70": [-0.5, 9.56, 14.3], "O71": [-0.48, 2.97, 0.3], "O72": [-2.44, 10.33, 10.89], "O73": [-2.66, 11.1, 14.05], "O74": [-1.06, 5.86, 9.65], "O75": [9.3, 0.35, 1.03], "O76": [1.97, 3.11, 1.66], "O77": [3.4, 3.76, 6.96], "O78": [1.06, 7.68, 15.47], "O79": [2.87, 8.23, 11.2], "O80": [6.25, 12.9, 6.28], "W81": [-1.37, 7.89, 5.78], "W82": [4.08, 8.39, 9.59], "W83": [7.8, 10.71, 0.57], "W84": [3.86, 4.46, 5.2], "W85": [0.3, 6.44, 8.84], "W86": [5.02, 11.34, 6.17], "W87": [3.14, 0.95, 10.46], "W88": [7.45, 0.43, 5.83], "W89": [0.37, 7.89, 13.74], "W90": [-0.54, 11.38, 13.96], "W91": [6.66, 1.11, 9.43], "W92": [7.64, 9.24, 4.65], "W93": [8.11, -0.36, 2.34], "W94": [3.12, 11.07, 13.69], "W95": [0.65, 2.07, 1.54], "W96": [-1.53, 11.64, 10.33], "W97": [1.44, 4.02, 11.14], "W98": [1.84, 3.31, 7.85], "W99": [6.46, 2.58, 3.63], "W100": [1.38, 9.58, 10.7], "W101": [4.5, 9.05, 0.44], "W102": [3.37, 8.0, 5.96], "W103": [5.62, 11.82, 9.71], "W104": [3.34, 6.47, 12.02], "W105": [5.26, 7.28, 3.53], "W106": [-3.26, 12.57, 14.91], "W107": [5.8, 0.74, 13.03], "P108": [4.84, 0.87, 9.53]}}, "gap_in_hse06_ev": 3.94, "gap_in_r2scan_ev": 2.89, "levels": [{"charges": "+1/0", "above_valence_edge_in_hse06_ev": 3.36, "below_conduction_edge_in_hse06_ev": 0.58, "above_valence_edge_in_r2scan_ev": 2.69, "notes_on_hse06": ["Here a carrier lies mainly on the film's atoms beyond the defect's first neighbours at charge 0, in a trap that the film has anyway or that the defect made."]}, {"charges": "0/−1", "above_valence_edge_in_hse06_ev": 4.02, "below_conduction_edge_in_hse06_ev": -0.08, "above_valence_edge_in_r2scan_ev": 3.1, "notes_on_hse06": ["Here it lies above the conduction edge, so charge −1 is at best metastable.", "Here a carrier lies mainly on the film's atoms beyond the defect's first neighbours at charge 0, in a trap that the film has anyway or that the defect made."]}], "vertical_levels": [{"from_charge": "−1", "to_charge": "0", "above_valence_edge_in_hse06_ev": 1.86, "below_conduction_edge_in_hse06_ev": 2.07}], "states_in_hse06": [{"charge": "+1", "unpaired_electrons": 0, "carriers": "on or beside the defect", "lowest_of_the_charges_tried_at_fermi_levels": "below 3.36 eV", "formation_energy_in_r2scan_ev": 1.42, "correction_included_in_hse06_ev": 0.16, "bonds_of_the_added_P": "O at 1.60, W at 2.30 Å", "new_bonds_between_anions": ["O15–P108 at 1.60 Å"], "other_minima": [{"uncorrected_energy_over_this_in_hse06_ev": 0.53, "unpaired_electrons": 2, "carriers": "some trapped elsewhere in the film"}], "unpaired_electrons_tried_in_either_method": [0, 2], "starts": {"HSE06": 2, "r²SCAN": 16}, "largest_force_ev_per_angstrom": 0.046, "relaxed_positions_of_atoms_that_moved_over_0.15_angstrom": {"O1": [0.73, 3.02, 9.42], "O2": [3.73, 8.4, 4.37], "O3": [6.33, 4.34, 9.75], "O4": [1.34, 6.58, 13.24], "O5": [-0.37, 7.55, 4.66], "O6": [2.33, 1.99, 11.15], "O7": [0.29, 8.59, 12.09], "O8": [4.75, 1.63, 13.0], "O9": [0.69, 7.68, 9.55], "O10": [2.69, 1.75, 8.42], "O11": [-0.85, 4.05, 11.75], "O12": [7.21, 4.11, 3.73], "O13": [1.01, 5.24, 10.5], "O14": [3.24, 12.74, 12.34], "O15": [6.34, 0.82, 7.26], "O16": [-3.93, 3.26, 6.61], "O17": [1.86, 8.67, 6.43], "O18": [1.11, 0.99, 2.37], "O19": [3.97, 7.39, 7.96], "O20": [4.99, 11.86, 8.23], "O21": [-0.63, 11.97, 12.18], "O22": [6.59, 8.97, 3.4], "O23": [2.21, 4.05, 4.1], "O24": [5.31, 8.11, 10.35], "O25": [6.47, 9.9, 0.52], "O26": [5.83, 7.4, 5.26], "O27": [7.56, 1.78, 2.64], "O28": [-0.83, 7.0, 7.47], "O29": [4.82, 10.08, -1.43], "O30": [6.69, 11.23, 10.98], "O31": [6.66, 1.97, 11.09], "O32": [2.27, 10.37, 11.91], "O33": [5.1, 13.26, 10.45], "O34": [2.82, 9.17, 9.54], "O35": [6.53, 10.53, 5.45], "O36": [6.2, -1.74, 5.87], "O37": [7.16, 10.69, 8.49], "O38": [0.74, 2.6, 6.51], "O39": [-0.78, 12.29, 6.24], "O40": [3.97, 5.92, 13.22], "O41": [4.61, 0.43, 10.6], "O42": [3.66, 5.79, 10.47], "O43": [-1.28, 12.55, 0.77], "O44": [1.06, 5.05, 7.96], "O45": [3.83, 10.63, 1.19], "O46": [2.03, 4.09, 12.38], "O47": [-1.7, 11.06, 8.6], "O48": [4.39, 9.67, 6.72], "O50": [4.8, 8.13, 1.8], "O51": [3.53, -1.93, 14.46], "O53": [4.98, 2.62, 2.31], "O54": [-0.98, 12.98, 14.91], "O55": [3.06, 6.29, 5.83], "O57": [9.69, -0.43, 9.67], "O58": [0.88, 7.54, -1.69], "O59": [-1.49, 3.91, 7.69], "O60": [8.71, 12.72, -2.54], "O61": [6.29, 12.33, -1.15], "O62": [7.85, -0.33, 4.0], "O63": [2.04, -0.62, 10.08], "O64": [4.96, 3.63, 4.84], "O65": [0.33, 10.49, 10.09], "O66": [9.08, 10.41, 1.54], "O67": [9.1, -1.55, 2.12], "O68": [4.23, 5.89, 3.59], "O69": [6.64, -0.46, 1.38], "O70": [-0.24, 9.83, 14.33], "O71": [-0.58, 3.1, -0.24], "O72": [-2.24, 10.13, 11.04], "O73": [-2.41, 11.2, 14.21], "O74": [-1.45, 5.82, 9.93], "O75": [9.13, 0.69, 0.68], "O76": [1.7, 3.44, 1.22], "O77": [3.11, 3.89, 6.73], "O78": [1.25, 7.96, 15.5], "O79": [2.64, 7.7, 11.4], "W81": [-1.54, 7.79, 5.83], "W82": [3.85, 7.54, 9.77], "W83": [7.94, 11.14, 0.56], "W84": [3.52, 4.71, 4.91], "W85": [-0.05, 6.22, 8.94], "W86": [5.22, 11.29, 6.44], "W87": [2.98, 0.84, 10.01], "W88": [7.39, 0.35, 5.67], "W89": [0.27, 8.01, 13.92], "W90": [-0.44, 11.64, 13.92], "W91": [7.16, 2.91, 9.46], "W92": [7.79, 9.15, 4.77], "W93": [8.06, 0.04, 2.1], "W94": [3.16, 11.32, 13.52], "W95": [0.45, 2.33, 1.18], "W96": [-1.45, 11.45, 10.37], "W97": [0.74, 3.5, 11.17], "W98": [1.72, 3.27, 7.68], "W99": [6.11, 2.59, 3.55], "W100": [1.45, 9.31, 10.8], "W101": [4.67, 9.39, 0.46], "W102": [3.41, 8.11, 6.16], "W103": [6.23, 12.25, 9.61], "W104": [2.68, 5.87, 12.16], "W105": [5.32, 7.43, 3.56], "W107": [5.93, 0.73, 12.23], "P108": [5.66, 2.12, 7.91]}}, {"charge": "0", "unpaired_electrons": 1, "carriers": "some trapped elsewhere in the film", "lowest_of_the_charges_tried_at_fermi_levels": "above 3.36 eV", "formation_energy_in_r2scan_ev": 4.11, "bonds_of_the_added_P": "O at 1.61, W at 2.30 Å", "new_bonds_between_anions": ["O15–P108 at 1.61 Å"], "atoms_with_most_spin": [{"atom": "W98", "spin": 0.58, "from_the_added_atom_angstrom": 4.2, "bonds": "O at 1.67, O at 1.91, O at 1.97, O at 1.99, O at 2.01 Å"}, {"atom": "W97", "spin": 0.1, "from_the_added_atom_angstrom": 5.1, "bonds": "O at 1.78, O at 1.81, O at 1.86, O at 1.90, O at 2.14, O at 2.14 Å"}], "other_minima": [{"uncorrected_energy_over_this_in_hse06_ev": 0.86, "unpaired_electrons": 1, "carriers": "on or beside the defect"}, {"uncorrected_energy_over_this_in_hse06_ev": 1.22, "unpaired_electrons": 1, "carriers": "on or beside the defect"}], "unpaired_electrons_tried_in_either_method": [1], "starts": {"HSE06": 3, "r²SCAN": 15}, "largest_force_ev_per_angstrom": 0.027, "relaxed_positions_of_atoms_that_moved_over_0.15_angstrom": {"O1": [0.68, 2.99, 9.46], "O2": [3.71, 8.44, 4.33], "O3": [6.46, 4.32, 9.78], "O4": [1.41, 6.57, 13.24], "O5": [-0.36, 7.63, 4.65], "O6": [2.28, 1.97, 11.21], "O7": [0.29, 8.55, 12.08], "O8": [4.76, 1.6, 13.0], "O9": [0.74, 7.65, 9.54], "O10": [2.73, 1.66, 8.49], "O11": [-0.79, 4.04, 11.83], "O12": [7.27, 4.09, 3.69], "O13": [1.1, 5.22, 10.54], "O14": [3.21, 12.71, 12.37], "O15": [6.31, 0.85, 7.22], "O16": [-3.96, 3.27, 6.55], "O17": [1.83, 8.67, 6.39], "O18": [1.1, 0.96, 2.39], "O19": [3.95, 7.41, 7.93], "O20": [5.0, 11.87, 8.2], "O22": [6.6, 8.96, 3.39], "O23": [2.22, 4.01, 4.13], "O24": [5.31, 8.18, 10.29], "O25": [6.45, 9.86, 0.52], "O26": [5.79, 7.44, 5.28], "O27": [7.54, 1.77, 2.61], "O28": [-0.85, 7.02, 7.48], "O29": [4.81, 10.03, -1.43], "O30": [6.71, 11.21, 11.03], "O31": [6.67, 1.91, 11.09], "O32": [2.25, 10.34, 11.91], "O33": [5.05, 13.18, 10.48], "O34": [2.82, 9.19, 9.53], "O35": [6.49, 10.54, 5.46], "O36": [6.14, -1.7, 5.86], "O37": [7.1, 10.61, 8.58], "O38": [0.69, 2.47, 6.55], "O39": [-0.81, 12.29, 6.27], "O40": [4.04, 5.92, 13.18], "O41": [4.58, 0.39, 10.61], "O42": [3.73, 5.82, 10.44], "O43": [-1.3, 12.52, 0.79], "O44": [1.06, 5.06, 7.96], "O45": [3.82, 10.59, 1.19], "O46": [2.11, 4.09, 12.41], "O47": [-1.78, 11.04, 8.63], "O48": [4.33, 9.7, 6.7], "O50": [4.79, 8.09, 1.8], "O51": [3.51, -1.99, 14.49], "O53": [5.0, 2.69, 2.27], "O54": [-0.99, 12.92, 14.94], "O55": [3.04, 6.31, 5.79], "O57": [9.64, -0.48, 9.7], "O58": [0.92, 7.46, -1.72], "O59": [-1.53, 3.91, 7.62], "O60": [8.72, 12.68, -2.51], "O61": [6.28, 12.27, -1.14], "O62": [7.78, -0.35, 3.96], "O63": [1.98, -0.66, 10.15], "O64": [5.0, 3.65, 4.82], "O65": [0.3, 10.46, 10.09], "O66": [9.05, 10.4, 1.56], "O67": [9.06, -1.57, 2.11], "O68": [4.26, 5.89, 3.66], "O69": [6.59, -0.47, 1.34], "O70": [-0.25, 9.76, 14.33], "O71": [-0.59, 3.05, -0.25], "O72": [-2.21, 10.05, 11.06], "O73": [-2.43, 11.14, 14.24], "O74": [-1.38, 5.73, 9.92], "O75": [9.1, 0.66, 0.66], "O76": [1.69, 3.41, 1.23], "O77": [3.09, 3.86, 6.72], "O78": [1.24, 7.92, 15.51], "O79": [2.67, 7.7, 11.38], "W81": [-1.55, 7.82, 5.82], "W82": [3.86, 7.57, 9.74], "W83": [7.91, 11.12, 0.57], "W84": [3.48, 4.61, 5.06], "W85": [-0.02, 6.21, 8.89], "W86": [5.17, 11.31, 6.42], "W87": [2.93, 0.79, 10.08], "W88": [7.35, 0.35, 5.64], "W89": [0.29, 7.95, 13.91], "W90": [-0.44, 11.57, 13.94], "W91": [7.22, 2.87, 9.47], "W92": [7.74, 9.15, 4.77], "W93": [8.01, 0.03, 2.08], "W94": [3.16, 11.27, 13.52], "W95": [0.44, 2.3, 1.17], "W96": [-1.48, 11.4, 10.38], "W97": [0.78, 3.51, 11.19], "W98": [1.63, 3.17, 7.74], "W99": [6.1, 2.62, 3.53], "W100": [1.44, 9.28, 10.79], "W101": [4.66, 9.35, 0.46], "W102": [3.38, 8.11, 6.12], "W103": [6.22, 12.2, 9.63], "W104": [2.74, 5.86, 12.13], "W107": [5.92, 0.68, 12.22], "P108": [5.7, 2.16, 7.91]}}, {"charge": "−1", "unpaired_electrons": 0, "formation_energy_in_r2scan_ev": 7.2, "correction_included_in_hse06_ev": -0.03, "bonds_of_the_added_P": "W at 2.23, W at 2.43 Å", "other_minima": [{"uncorrected_energy_over_this_in_hse06_ev": -0.35, "unpaired_electrons": 2, "carriers": "some trapped elsewhere in the film"}], "unpaired_electrons_tried_in_either_method": [0, 2], "starts": {"HSE06": 2, "r²SCAN": 11}, "largest_force_ev_per_angstrom": 0.034, "relaxed_positions_of_atoms_that_moved_over_0.15_angstrom": {"O3": [5.84, 2.74, 9.51], "O8": [5.12, 2.16, 13.59], "O11": [0.03, 3.98, 12.24], "O13": [1.49, 5.68, 10.43], "O15": [6.97, 1.11, 7.49], "O24": [5.28, 9.29, 9.95], "O33": [4.11, 11.8, 10.4], "O37": [7.14, 10.75, 8.77], "O40": [4.49, 6.66, 13.09], "O42": [4.28, 6.57, 10.33], "O46": [2.97, 4.58, 12.08], "O47": [-1.91, 11.32, 8.58], "O59": [-1.23, 3.92, 7.42], "O63": [1.89, -0.49, 10.35], "O66": [8.96, 9.92, 1.44], "O72": [-2.38, 10.13, 10.93], "W82": [3.99, 8.26, 9.54], "W87": [3.0, 0.82, 10.46], "W91": [6.45, 1.18, 9.31], "W96": [-1.57, 11.5, 10.36], "P108": [4.68, -0.14, 8.99]}}]}